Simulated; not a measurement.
{"formula": "GdCoOsSi2", "space_group": "I-4m2", "property": "relaxed structure and formation energy", "method": {"name": "r²SCAN", "program": "dft", "known_error": "On alloys and other crystals with few anions or none in our tests, it missed measured formation enthalpies by 0.05 eV per atom and volumes by 1.5% on average. Its competing phases and elements may have used any of our builds. Put on one zero, their energies agreed within 0.13 meV per atom in nine of ten, but about one magnetic run in fifty ended in another state."}, "notes": ["A learned potential took the relaxation's first steps, and DFT finished it. No distortion of lower symmetry was looked for, except any that an order of spins or orbitals brings, so the crystal may be unstable against one.", "The values with spin–orbit coupling rest on a further run, with no atom moved and the spins started along c. All the others leave it out.", "The hull is built from a list of measured and predicted phases of these elements, in the same method. Most of those were relaxed by a learned potential and then loosely by DFT, which in a few left the potential's cell as it was.", "In our tests the cohesive energies of 22 transition metals missed by 0.4 eV per atom on average, and a compound carries its elements' errors in proportion.", "The states at the Fermi level are averaged over about 0.1 eV.", "Our list of phases has no other structure of this formula, so none was compared.", "r²SCAN puts the magnetic metals Cr, Fe and Co too low in energy beside many of their compounds, so one that has been made can seem unstable, most of all where that element is among its competing phases. In our tests, the formation energies of CoSb, Co₂P, Zr₂Co, HfCo₂, FeGe, FeSi and Cr₃Si lay about 0.1 to 0.2 eV per atom above measured ones, but those of Pt's alloys with Cr or Fe (CrPt₃, FePt, FePt₃ and Fe₃Pt) lay about as far below.", "r²SCAN can choose the wrong magnetic order in a metal."], "caution": "Some of these results are doubtful; see the notes after them.", "values": {"formation_energy_eV_per_atom": -0.745, "energy_above_hull_meV_per_atom": 0, "cohesive_energy_eV_per_atom": 5.99, "band_gap_eV": 0.0, "states_at_fermi_level_per_eV_per_atom": 0.37, "unenhanced_sommerfeld_coefficient_mJ_per_K2_per_mol_of_atoms": 0.87, "density_g_per_cm3": 9.69, "volume_Å3_per_atom": 15.86, "magnetic_order": "antiferromagnetic", "kind_of_order_is_decided_in_this_method": false, "net_moment_μB_per_formula_unit": 0.0, "formation_energy_with_spin_orbit_eV_per_atom": -0.74, "band_gap_with_spin_orbit_eV": 0.0, "states_at_fermi_level_with_spin_orbit_per_eV_per_atom": 0.38, "dimensions_of_bonding": 3, "is_polar": false, "nearest_neighbours_Å": {"Co–Si": 2.33, "Os–Si": 2.33, "Gd–Si": 3.12}, "neighbours": {"Gd": "8 Si at 3.12 Å, 4 Co at 3.17 Å and 4 Os at 3.17 Å [2 more Si at 3.63 Å]", "Co": "4 Si at 2.33 Å, 4 Os at 2.85 Å and 4 Gd at 3.17 Å", "Os": "4 Si at 2.33 Å, 4 Co at 2.85 Å and 4 Gd at 3.17 Å", "Si": "2 Co at 2.33 Å, 2 Os at 2.33 Å, 1 Si at 2.53 Å and 4 Gd at 3.12 Å [1 more Gd at 3.63 Å]"}, "lowest_mixture_of_other_formulas": [{"formula": "GdCo2Si2", "space_group": "I4/mmm", "share_of_atoms": 0.5, "formation_energy_eV_per_atom": -0.726, "structure_is_from": "the Materials Project"}, {"formula": "GdOs2Si2", "space_group": "I4/mmm", "share_of_atoms": 0.5, "formation_energy_eV_per_atom": -0.759, "structure_is_from": "the Materials Project"}], "energy_above_that_mixture_meV_per_atom": -3}, "structure": {"cell": {"a": 4.025, "c": 9.791}, "sites": [["Gd", "2a", 0, 0, 0], ["Co", "2c", 0, 0.5, 0.25], ["Os", "2d", 0, 0.5, 0.75], ["Si", "4e", 0, 0, 0.3706]], "relaxed_in": "r²SCAN", "before_relaxation": {"source": "a calculated one from the Open Quantum Materials Database", "space_group": "I-4m2", "cell": {"a": 4.036, "c": 9.812}, "sites": [["Gd", "2a", 0, 0, 0], ["Co", "2c", 0, 0.5, 0.25], ["Os", "2d", 0, 0.5, 0.75], ["Si", "4e", 0, 0, 0.3722]]}}, "notes_on_the_results": {"notes": ["The formation energy is relative to ferromagnetic hcp Gd, ferromagnetic fcc Co (lower in r²SCAN than its usual form), hcp Os and diamond Si.", "The relaxed crystal is itself among the listed phases, one from OQMD.", "The magnetic order is undecided, since the lowest states are too close to rank with confidence."]}, "run_times": {"relaxation_and_ground_state": ["The learned potential PET-OMat, first guess at the structure, which DFT may not use (5 atoms): 10 s on 4 vCPUs (AMD EPYC).", "r²SCAN single point, 9 runs (spin-polarised): from 10 s (5 atoms, 432 k-points, light settings) to 29 s (10 atoms, 216 k-points, light settings) on 4 vCPUs, summing to 2.5 min.", "r²SCAN single point, 2 runs (10 atoms, spin-polarised): 15 s (256 k-points, light settings) and 26 s (576 k-points) on 16 vCPUs (Intel Xeon).", "r²SCAN relaxation (5 atoms, 512 k-points, spin-polarised, 5 steps): 39 s on 4 vCPUs (Intel Xeon).", "r²SCAN relaxation (10 atoms, 576 k-points, spin-polarised, 5 steps): 54 s on 16 vCPUs (Intel Xeon).", "r²SCAN single point with band energies (10 atoms, 576 k-points, bands at 414 k-points, spin-polarised): 59 s on 16 vCPUs (Intel Xeon).", "r²SCAN single point with density of states (10 atoms, 147 k-points, 1,176-point k-mesh for the density of states, spin-polarised): 24 s on 16 vCPUs (Intel Xeon).", "r²SCAN+SOC single point with density of states (10 atoms, 147 k-points, 1,176-point k-mesh for the density of states): 44 s on 16 vCPUs (AMD EPYC).", "Together these used 73 vCPU-minutes."]}}